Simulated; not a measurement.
{"formula": "HfMn2Ga4", "space_group": "I4/mmm", "property": "magnetic moments under pressure", "method": {"name": "r²SCAN, from cells of slightly less and more volume with the shape and atoms relaxed, at 0 K", "program": "dft", "known_error": "In our tests of r²SCAN on three strongly magnetic metals, the net moment's fall with pressure was within 12% of the measured one in two of them, but three times too small in YFe₂, and in 29 crystals whose d ln m/d ln V was 1 or more, another meta-GGA found no magnetic order in half, and typically differed by a factor of two in the rest."}, "notes": ["The values leave out spin–orbit coupling.", "The remaining notes are on the crystal's structure and ground state.", "r²SCAN can give a metal moments that are too large, or that the real one lacks, and can choose the wrong order."], "caution": "The crystal's structure or ground state is in some doubt; see the notes after the results.", "structure": {"cell": {"a": 6.427, "c": 5.191}, "sites": [["Hf", "2a", 0, 0, 0], ["Mn", "4d", 0, 0.5, 0.25], ["Ga", "8h", 0.3039, 0.3039, 0]], "relaxed_in": "r²SCAN", "starting_structure": "a calculated one from the Alexandria database"}, "values": {"log_moment_slope_with_log_volume": 1.09, "hydrostatic_bulk_modulus_GPa": 98.6}, "ground_state": {"method": "r²SCAN", "program": "dft", "energy_above_hull_meV_per_atom": 55, "magnetic_order": "antiferromagnetic"}, "notes_on_the_results": {"notes": ["With 2% less and more volume (steps of 0.02 in ln V), and the shape and atoms relaxed, in the same magnetic order, the pressure changes by +2.08 and −1.87 GPa, which is a bulk modulus of 98.6 GPa. Each 1% of volume changes a by 0.29% and c by 0.42%.", "The integral of the spin density's size, which is 1.09 μB per atom, changes by −2.22% when squeezed and by +2.15% when stretched, so d ln m/d ln V is 1.09.", "The remaining notes are on the crystal's structure and ground state.", "In its magnetic order, a distortion strains the crystal by up to 0.5% and shifts atoms by up to 0.01 Å, which is averaged out in the structure that is given."]}, "run_times": {"this_property": ["r²SCAN relaxation in a fixed cell, 6 runs (14 atoms, 500 k-points, spin-polarised): from 38 s (2 steps) to 2.3 min (3 steps) on 16 vCPUs, summing to 8.0 min."]}}